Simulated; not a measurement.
{"material": "amorphous Si₀.₇Zn₀.₃O₁.₇ on 3C-SiC", "family": "amorphous insulators on silicon, germanium and other cubic channels", "design": {"channel": "3C-SiC", "host": "Si", "guest": "Zn", "share": 0.3, "nitrogen": 0}, "what": "one periodic stack of amorphous Si₀.₇Zn₀.₃O₁.₇ and 3C-SiC(001), with two interfaces", "formula": "Zn11C60O81Si95", "method": "A stack is periodic, with two abrupt interfaces on 3C-SiC(001), and has no native oxide, interlayer, hydrogen or fixed charge. Both of the channel's faces end in Si. The insulator has just enough extra anions to take the electrons of the faces' cut bonds. The insulator was melted and quenched between the faces by the learned potential PET-MAD, with every mass set to 25 u, under restraints that keep the channel whole, its back bonds free of anions, the anions apart and the film unpolarised. Then r²SCAN relaxed it for up to about eight steps at one k-point, with the channel's inner planes held, and lined up the two sides by the potentials at their atoms. The insulator's edges are medians over 6 cells of the glass alone, which PET-MAD quenched and r²SCAN relaxed. They are from PBE0 with 1/ε∞ of exact exchange, in one snapshot of PET-MAD's zero-point and 300 K vibrations. The channel's edges are HSE06's at r²SCAN's lattice, with the valence edge raised as spin–orbit coupling raises r²SCAN's. The code is our DFT code, but for the channel's lattice and spin–orbit shift and the glass's ε∞, which are VASP's.", "check_against_measurements": {"summary": "This method failed its check, against internal photoemission from one group on 12 channels and photoemission from seven groups on silicon. Between channels, a change in the insulator's conduction edge over the channel's valence edge was 0.68 eV off (root mean square), where 0.5 was allowed and predicting no change gives 0.70. A change of insulator was 0.69 eV off for electrons, against 0.64, and 0.87 for holes, against 0.92. Without silica, both were about twice as far off as predicting no change. Against internal photoemission, the conduction edges of insulators other than silica lay 0.5 eV too low on silicon, on average, and 0.5 eV too high on germanium. Barriers for holes were 0.7 eV too high on average, and Al₂O₃'s and HfO₂'s on silicon 0.9 to 2.3 eV too high. Nine of the alloy channels weren't compared, SiGe among them. The channel's gap, which the barrier for electrons subtracts, is unchecked, as are the density, the permittivity and the bonds.", "properties": {}}, "caveats": ["The potential feels no long-range field, and it sets where the ions near the interface end up, and so the interface's dipole. Melting eight pairs again in r²SCAN moved their mean barriers by up to 0.7 eV, and the standard errors leave that out.", "A stack has a gap if r²SCAN gives it over 0.3 eV at its one k-point. The others are averaged in, and the mean is unsound if they are the majority.", "By our own rule, a cell is partly crystallised if its cations' strongest Bragg peak is over half a perfect crystal's. Glassy ones have 0.15 to 0.4 of it, and some lie between.", "The hybrid's gaps of these glasses can miss those of real films by about 2 eV either way. Silica's is 9.9 eV against a measured 8.9 (Afanas'ev and Stesmans, 2000)."], "against_photoemission": "This very pair wasn't compared. In the check's SiO₂ on 3C-SiC, the insulator's conduction edge over the channel's valence edge is within 0.1 eV of one group's measured value, and the barrier for holes is 1.09 eV above what follows from that group's gap of the insulator. This design may miss by another amount.", "this_stack": {"electron_barrier_ev": 1.976, "hole_barrier_ev": 3.404, "r2scan_gap_at_one_k_point_ev": 2.49}, "mean_of_all_stacks": {"electron_barrier_ev": 2.589, "hole_barrier_ev": 2.79, "percent_with_a_gap": 100.0}, "partly_crystallised": false, "strongest_bragg_peak_of_the_cations": 0.306, "mean_atom_of_the_channel_faces": {"bonds_to_insulator_anions": 2.0, "bonds_to_insulator_cations": 0.0, "bonds_along_the_face": 0.0, "share_with_under_four_bonds": 0.0}, "largest_force_left_ev_angstrom": 0.161, "quench_ps": 14.1, "structure_from_learned_potential": {"lattice_angstrom": [[8.708, 4.354, 0.0], [-4.354, 8.708, 0.0], [0.0, 0.0, 31.488]], "sites_fractional": [["Si", 0.025, 0.0182, 0.4172], ["Si", 0.3129, 0.1041, 0.4108], ["Si", 0.1714, 0.3818, 0.4128], ["Si", 0.5292, 0.5193, 0.4163], ["Si", 0.3834, 0.798, 0.4107], ["Si", 0.6739, 0.8829, 0.4232], ["Si", 0.6013, 0.1993, 0.4133], ["Si", 0.8885, 0.2945, 0.4112], ["Si", 0.8181, 0.6055, 0.4113], ["Si", 0.0996, 0.7009, 0.4126], ["C", 0.2475, 0.2491, 0.3776], ["C", 0.3489, 0.9503, 0.3774], ["C", 0.4513, 0.6485, 0.3799], ["C", 0.5488, 0.357, 0.3826], ["C", 0.6519, 0.0431, 0.3832], ["C", 0.7483, 0.7535, 0.3816], ["C", 0.8503, 0.4507, 0.3783], ["C", 0.9523, 0.1495, 0.3785], ["C", 0.0496, 0.8561, 0.3817], ["C", 0.1498, 0.5454, 0.3808], ["Si", 0.0987, 0.1988, 0.3439], ["Si", 0.1977, 0.9014, 0.3449], ["Si", 0.3004, 0.5958, 0.3458], ["Si", 0.3992, 0.3041, 0.3459], ["Si", 0.5028, 0.9985, 0.3457], ["Si", 0.6017, 0.7015, 0.3453], ["Si", 0.6994, 0.4016, 0.3451], ["Si", 0.8004, 0.0949, 0.3468], ["Si", 0.8988, 0.8053, 0.3468], ["Si", 0.0003, 0.4992, 0.3445], ["C", 0.15, 0.05, 0.3111], ["C", 0.45, 0.15, 0.3111], ["C", 0.35, 0.45, 0.3111], ["C", 0.65, 0.55, 0.3111], ["C", 0.55, 0.85, 0.3111], ["C", 0.85, 0.95, 0.3111], ["C", 0.75, 0.25, 0.3111], ["C", 0.05, 0.35, 0.3111], ["C", 0.95, 0.65, 0.3111], ["C", 0.25, 0.75, 0.3111], ["Si", 0.0, 0.0, 0.2766], ["Si", 0.3, 0.1, 0.2766], ["Si", 0.2, 0.4, 0.2766], ["Si", 0.5, 0.5, 0.2766], ["Si", 0.4, 0.8, 0.2766], ["Si", 0.7, 0.9, 0.2766], ["Si", 0.6, 0.2, 0.2766], ["Si", 0.9, 0.3, 0.2766], ["Si", 0.8, 0.6, 0.2766], ["Si", 0.1, 0.7, 0.2766], ["C", 0.25, 0.25, 0.242], ["C", 0.35, 0.95, 0.242], ["C", 0.45, 0.65, 0.242], ["C", 0.55, 0.35, 0.242], ["C", 0.65, 0.05, 0.242], ["C", 0.75, 0.75, 0.242], ["C", 0.85, 0.45, 0.242], ["C", 0.95, 0.15, 0.242], ["C", 0.05, 0.85, 0.242], ["C", 0.15, 0.55, 0.242], ["Si", 0.1, 0.2, 0.2074], ["Si", 0.2, 0.9, 0.2074], ["Si", 0.3, 0.6, 0.2074], ["Si", 0.4, 0.3, 0.2074], ["Si", 0.5, 1.0, 0.2074], ["Si", 0.6, 0.7, 0.2074], ["Si", 0.7, 0.4, 0.2074], ["Si", 0.8, 0.1, 0.2074], ["Si", 0.9, 0.8, 0.2074], ["Si", 1.0, 0.5, 0.2074], ["C", 0.15, 0.05, 0.1728], ["C", 0.45, 0.15, 0.1728], ["C", 0.35, 0.45, 0.1728], ["C", 0.65, 0.55, 0.1728], ["C", 0.55, 0.85, 0.1728], ["C", 0.85, 0.95, 0.1728], ["C", 0.75, 0.25, 0.1728], ["C", 0.05, 0.35, 0.1728], ["C", 0.95, 0.65, 0.1728], ["C", 0.25, 0.75, 0.1728], ["Si", 0.0, 0.0, 0.1383], ["Si", 0.3, 0.1, 0.1383], ["Si", 0.2, 0.4, 0.1383], ["Si", 0.5, 0.5, 0.1383], ["Si", 0.4, 0.8, 0.1383], ["Si", 0.7, 0.9, 0.1383], ["Si", 0.6, 0.2, 0.1383], ["Si", 0.9, 0.3, 0.1383], ["Si", 0.8, 0.6, 0.1383], ["Si", 0.1, 0.7, 0.1383], ["C", 0.25, 0.25, 0.1037], ["C", 0.35, 0.95, 0.1037], ["C", 0.45, 0.65, 0.1037], ["C", 0.55, 0.35, 0.1037], ["C", 0.65, 0.05, 0.1037], ["C", 0.75, 0.75, 0.1037], ["C", 0.85, 0.45, 0.1037], ["C", 0.95, 0.15, 0.1037], ["C", 0.05, 0.85, 0.1037], ["C", 0.15, 0.55, 0.1037], ["Si", 0.0985, 0.201, 0.0687], ["Si", 0.1995, 0.9018, 0.0706], ["Si", 0.3001, 0.6027, 0.0688], ["Si", 0.4023, 0.3069, 0.0676], ["Si", 0.4988, 0.006, 0.0707], ["Si", 0.5987, 0.6996, 0.0683], ["Si", 0.6997, 0.4008, 0.0653], ["Si", 0.8012, 0.0994, 0.0698], ["Si", 0.9008, 0.7974, 0.0704], ["Si", 0.996, 0.4985, 0.0674], ["C", 0.1523, 0.0497, 0.0359], ["C", 0.4516, 0.1557, 0.0337], ["C", 0.3514, 0.458, 0.031], ["C", 0.6483, 0.5529, 0.0272], ["C", 0.5466, 0.8575, 0.0381], ["C", 0.8529, 0.9472, 0.0372], ["C", 0.7523, 0.2432, 0.0322], ["C", 0.0444, 0.3472, 0.0305], ["C", 0.9478, 0.6519, 0.0347], ["C", 0.2482, 0.7559, 0.0358], ["Si", 0.0064, 0.9831, 0.0035], ["Si", 0.2972, 0.1095, 0.0016], ["Si", 0.1986, 0.4021, 0.9989], ["Si", 0.4824, 0.5409, 0.9915], ["Si", 0.3935, 0.8271, 0.004], ["Si", 0.6985, 0.9012, 0.0057], ["Si", 0.6057, 0.1791, 0.9985], ["Si", 0.9048, 0.2642, 0.9946], ["Si", 0.802, 0.6277, 0.9943], ["Si", 0.1006, 0.6989, 0.0023], ["O", 0.1789, 0.0578, 0.4376], ["Si", 0.2115, 0.354, 0.8683], ["O", 0.145, 0.3808, 0.8202], ["O", 0.3281, 0.1559, 0.5561], ["Si", 0.4085, 0.5656, 0.8987], ["O", 0.8641, 0.5654, 0.9529], ["O", 0.4634, 0.4882, 0.9421], ["Si", 0.5356, 0.0912, 0.6965], ["O", 0.1133, 0.0995, 0.7559], ["O", 0.0713, 0.4907, 0.5847], ["O", 0.0331, 0.8136, 0.617], ["O", 0.2314, 0.92, 0.8692], ["Si", 0.129, 0.6805, 0.7778], ["O", 0.6845, 0.5552, 0.4402], ["Zn", 0.9237, 0.2174, 0.6388], ["O", 0.9694, 0.3092, 0.7624], ["O", 0.7355, 0.0919, 0.7845], ["Si", 0.9991, 0.4233, 0.8011], ["O", 0.771, 0.1222, 0.9044], ["O", 0.0261, 0.3434, 0.4372], ["O", 0.6466, 0.6955, 0.5482], ["O", 0.9664, 0.1168, 0.9752], ["Si", 0.716, 0.255, 0.5559], ["Zn", 0.9223, 0.1147, 0.7909], ["O", 0.0361, 0.534, 0.682], ["O", 0.9948, 0.1806, 0.6883], ["O", 0.5977, 0.2169, 0.7237], ["Si", 0.2745, 0.0227, 0.6577], ["O", 0.7446, 0.2546, 0.4367], ["O", 0.5429, 0.9478, 0.7237], ["O", 0.2261, 0.5347, 0.5127], ["Si", 0.7365, 0.0161, 0.865], ["O", 0.5294, 0.5717, 0.6147], ["O", 0.541, 0.8183, 0.802], ["O", 0.3408, 0.3891, 0.5982], ["O", 0.0549, 0.1853, 0.5487], ["Zn", 0.3485, 0.8504, 0.5705], ["O", 0.1957, 0.3512, 0.7165], ["O", 0.1034, 0.4016, 0.9026], ["O", 0.6509, 0.0315, 0.978], ["O", 0.2787, 0.669, 0.9031], ["Si", 0.5519, 0.9388, 0.6193], ["O", 0.519, 0.6692, 0.8766], ["O", 0.9059, 0.0364, 0.8459], ["O", 0.6923, 0.5928, 0.8241], ["O", 0.3148, 0.9072, 0.7648], ["O", 0.1726, 0.9409, 0.5572], ["Si", 0.1858, 0.7566, 0.8695], ["Si", 0.6206, 0.7353, 0.8415], ["O", 0.9282, 0.0294, 0.4564], ["Si", 0.1764, 0.1076, 0.5705], ["O", 0.3832, 0.9168, 0.6326], ["O", 0.2348, 0.1859, 0.8696], ["Si", 0.6601, 0.6651, 0.5993], ["Si", 0.1864, 0.5139, 0.7006], ["O", 0.0667, 0.8289, 0.7604], ["O", 0.6091, 0.0599, 0.6501], ["O", 0.4551, 0.1509, 0.4366], ["Zn", 0.8863, 0.4575, 0.5735], ["Zn", 0.9274, 0.0897, 0.5127], ["O", 0.8704, 0.3944, 0.8312], ["Si", 0.156, 0.5916, 0.5557], ["Si", 0.3451, 0.4546, 0.4893], ["O", 0.8927, 0.9234, 0.5502], ["Si", 0.7074, 0.4303, 0.8353], ["O", 0.1511, 0.5551, 0.9766], ["Si", 0.1716, 0.9441, 0.7429], ["Si", 0.0241, 0.8471, 0.5678], ["O", 0.2503, 0.2529, 0.9758], ["Si", 0.0755, 0.2429, 0.7273], ["Zn", 0.6537, 0.5586, 0.5053], ["O", 0.0637, 0.7157, 0.5379], ["O", 0.8453, 0.3212, 0.9502], ["O", 0.4412, 0.3691, 0.5207], ["O", 0.445, 0.6994, 0.9762], ["O", 0.7393, 0.774, 0.9762], ["O", 0.513, 0.8456, 0.4382], ["O", 0.3759, 0.1258, 0.6831], ["O", 0.0297, 0.731, 0.8815], ["O", 0.3593, 0.4361, 0.869], ["Si", 0.6104, 0.1937, 0.7765], ["O", 0.5287, 0.9436, 0.568], ["O", 0.6204, 0.3406, 0.8004], ["Zn", 0.0069, 0.5665, 0.9135], ["O", 0.5764, 0.0587, 0.8598], ["O", 0.9581, 0.6488, 0.4376], ["O", 0.5881, 0.2638, 0.9544], ["O", 0.3464, 0.9664, 0.9762], ["O", 0.57, 0.2523, 0.5811], ["O", 0.6463, 0.8057, 0.6274], ["Zn", 0.3879, 0.0583, 0.8649], ["Zn", 0.6983, 0.9107, 0.527], ["O", 0.7386, 0.8597, 0.4688], ["O", 0.1797, 0.1026, 0.6229], ["O", 0.8291, 0.271, 0.5942], ["O", 0.244, 0.7467, 0.4368], ["O", 0.8035, 0.5939, 0.6114], ["O", 0.2925, 0.6518, 0.5841], ["O", 0.6744, 0.3781, 0.8833], ["O", 0.9987, 0.5775, 0.7831], ["O", 0.2156, 0.6988, 0.8207], ["O", 0.3065, 0.5458, 0.665], ["Si", 0.3691, 0.5392, 0.6185], ["O", 0.1833, 0.9396, 0.6914], ["Zn", 0.0816, 0.0504, 0.8716], ["Zn", 0.971, 0.6534, 0.6421], ["Si", 0.4768, 0.937, 0.7719], ["O", 0.7306, 0.127, 0.525], ["O", 0.728, 0.8462, 0.8613], ["O", 0.0543, 0.843, 0.9768], ["O", 0.2798, 0.3716, 0.451], ["Si", 0.4196, 0.2891, 0.5656], ["O", 0.7446, 0.4038, 0.5317], ["Si", 0.7182, 0.2707, 0.9208], ["O", 0.2238, 0.6149, 0.7401], ["O", 0.4714, 0.1, 0.7868], ["O", 0.4605, 0.5458, 0.4644]]}, "structure_after_r2scan": {"lattice_angstrom": [[8.708, 4.354, 0.0], [-4.354, 8.708, 0.0], [0.0, 0.0, 31.488]], "sites_fractional": [["Si", 0.0259, 0.0163, 0.4178], ["Si", 0.3126, 0.1037, 0.4113], ["Si", 0.1699, 0.3816, 0.4128], ["Si", 0.5312, 0.5165, 0.4166], ["Si", 0.3846, 0.7977, 0.4116], ["Si", 0.6747, 0.88, 0.4237], ["Si", 0.6017, 0.198, 0.4135], ["Si", 0.8884, 0.2941, 0.4115], ["Si", 0.82, 0.6052, 0.4114], ["Si", 0.1008, 0.7003, 0.413], ["C", 0.2477, 0.2489, 0.378], ["C", 0.3493, 0.9497, 0.3781], ["C", 0.4517, 0.6473, 0.381], ["C", 0.5498, 0.3561, 0.3828], ["C", 0.6521, 0.0417, 0.3837], ["C", 0.7488, 0.7524, 0.3819], ["C", 0.8508, 0.45, 0.3786], ["C", 0.9525, 0.1482, 0.3793], ["C", 0.0507, 0.8553, 0.382], ["C", 0.15, 0.545, 0.3811], ["Si", 0.0988, 0.1985, 0.3442], ["Si", 0.1984, 0.9015, 0.3451], ["Si", 0.3008, 0.5956, 0.3461], ["Si", 0.3992, 0.3038, 0.346], ["Si", 0.5028, 0.998, 0.346], ["Si", 0.6019, 0.7011, 0.3456], ["Si", 0.6999, 0.4016, 0.3452], ["Si", 0.8006, 0.0946, 0.3471], ["Si", 0.8994, 0.805, 0.347], ["Si", 0.0005, 0.4989, 0.3446], ["C", 0.15, 0.05, 0.3111], ["C", 0.45, 0.15, 0.3111], ["C", 0.35, 0.45, 0.3111], ["C", 0.65, 0.55, 0.3111], ["C", 0.55, 0.85, 0.3111], ["C", 0.85, 0.95, 0.3111], ["C", 0.75, 0.25, 0.3111], ["C", 0.05, 0.35, 0.3111], ["C", 0.95, 0.65, 0.3111], ["C", 0.25, 0.75, 0.3111], ["Si", 0.0, 0.0, 0.2766], ["Si", 0.3, 0.1, 0.2766], ["Si", 0.2, 0.4, 0.2766], ["Si", 0.5, 0.5, 0.2766], ["Si", 0.4, 0.8, 0.2766], ["Si", 0.7, 0.9, 0.2766], ["Si", 0.6, 0.2, 0.2766], ["Si", 0.9, 0.3, 0.2766], ["Si", 0.8, 0.6, 0.2766], ["Si", 0.1, 0.7, 0.2766], ["C", 0.25, 0.25, 0.242], ["C", 0.35, 0.95, 0.242], ["C", 0.45, 0.65, 0.242], ["C", 0.55, 0.35, 0.242], ["C", 0.65, 0.05, 0.242], ["C", 0.75, 0.75, 0.242], ["C", 0.85, 0.45, 0.242], ["C", 0.95, 0.15, 0.242], ["C", 0.05, 0.85, 0.242], ["C", 0.15, 0.55, 0.242], ["Si", 0.1, 0.2, 0.2074], ["Si", 0.2, 0.9, 0.2074], ["Si", 0.3, 0.6, 0.2074], ["Si", 0.4, 0.3, 0.2074], ["Si", 0.5, 1.0, 0.2074], ["Si", 0.6, 0.7, 0.2074], ["Si", 0.7, 0.4, 0.2074], ["Si", 0.8, 0.1, 0.2074], ["Si", 0.9, 0.8, 0.2074], ["Si", 1.0, 0.5, 0.2074], ["C", 0.15, 0.05, 0.1728], ["C", 0.45, 0.15, 0.1728], ["C", 0.35, 0.45, 0.1728], ["C", 0.65, 0.55, 0.1728], ["C", 0.55, 0.85, 0.1728], ["C", 0.85, 0.95, 0.1728], ["C", 0.75, 0.25, 0.1728], ["C", 0.05, 0.35, 0.1728], ["C", 0.95, 0.65, 0.1728], ["C", 0.25, 0.75, 0.1728], ["Si", 0.0, 0.0, 0.1383], ["Si", 0.3, 0.1, 0.1383], ["Si", 0.2, 0.4, 0.1383], ["Si", 0.5, 0.5, 0.1383], ["Si", 0.4, 0.8, 0.1383], ["Si", 0.7, 0.9, 0.1383], ["Si", 0.6, 0.2, 0.1383], ["Si", 0.9, 0.3, 0.1383], ["Si", 0.8, 0.6, 0.1383], ["Si", 0.1, 0.7, 0.1383], ["C", 0.25, 0.25, 0.1037], ["C", 0.35, 0.95, 0.1037], ["C", 0.45, 0.65, 0.1037], ["C", 0.55, 0.35, 0.1037], ["C", 0.65, 0.05, 0.1037], ["C", 0.75, 0.75, 0.1037], ["C", 0.85, 0.45, 0.1037], ["C", 0.95, 0.15, 0.1037], ["C", 0.05, 0.85, 0.1037], ["C", 0.15, 0.55, 0.1037], ["Si", 0.0982, 0.2004, 0.0686], ["Si", 0.1997, 0.9011, 0.0708], ["Si", 0.3002, 0.602, 0.069], ["Si", 0.4022, 0.3057, 0.0678], ["Si", 0.4995, 0.0045, 0.0707], ["Si", 0.5988, 0.6987, 0.0685], ["Si", 0.6998, 0.3998, 0.0656], ["Si", 0.8012, 0.0991, 0.0697], ["Si", 0.9008, 0.797, 0.0706], ["Si", 0.9962, 0.498, 0.0675], ["C", 0.1523, 0.0484, 0.0364], ["C", 0.4519, 0.154, 0.0343], ["C", 0.3512, 0.4567, 0.0318], ["C", 0.6482, 0.551, 0.0282], ["C", 0.547, 0.8557, 0.0384], ["C", 0.8531, 0.9463, 0.0377], ["C", 0.7518, 0.243, 0.0323], ["C", 0.0433, 0.3464, 0.0307], ["C", 0.9478, 0.6513, 0.0352], ["C", 0.2485, 0.7549, 0.0363], ["Si", 0.0062, 0.9826, 0.0043], ["Si", 0.298, 0.107, 0.0025], ["Si", 0.1984, 0.4005, 0.9997], ["Si", 0.4835, 0.5377, 0.9935], ["Si", 0.3944, 0.824, 0.0046], ["Si", 0.6996, 0.8983, 0.0064], ["Si", 0.6053, 0.1762, 0.9992], ["Si", 0.9036, 0.2635, 0.9947], ["Si", 0.8016, 0.624, 0.9957], ["Si", 0.1006, 0.6987, 0.0032], ["O", 0.1792, 0.058, 0.4385], ["Si", 0.2144, 0.3297, 0.8733], ["O", 0.1473, 0.3477, 0.825], ["O", 0.325, 0.1308, 0.5569], ["Si", 0.413, 0.5454, 0.9], ["O", 0.8625, 0.5567, 0.9549], ["O", 0.4675, 0.48, 0.9447], ["Si", 0.5508, 0.0641, 0.6975], ["O", 0.112, 0.0677, 0.7573], ["O", 0.0775, 0.4625, 0.5858], ["O", 0.0263, 0.789, 0.6206], ["O", 0.2334, 0.8959, 0.8702], ["Si", 0.1384, 0.6485, 0.7787], ["O", 0.6877, 0.5534, 0.4408], ["Zn", 0.9174, 0.1874, 0.6406], ["O", 0.9739, 0.279, 0.7659], ["O", 0.7431, 0.0677, 0.7911], ["Si", 0.0049, 0.393, 0.8041], ["O", 0.768, 0.1116, 0.9029], ["O", 0.025, 0.343, 0.4378], ["O", 0.6552, 0.669, 0.5493], ["O", 0.9665, 0.1157, 0.9762], ["Si", 0.7146, 0.2336, 0.5576], ["Zn", 0.9334, 0.0749, 0.7935], ["O", 0.0454, 0.5044, 0.6835], ["O", 0.988, 0.1545, 0.6907], ["O", 0.6218, 0.1859, 0.7245], ["Si", 0.2888, 0.9997, 0.6602], ["O", 0.7449, 0.2528, 0.4375], ["O", 0.5522, 0.9212, 0.7251], ["O", 0.2478, 0.5289, 0.5175], ["Si", 0.7367, 0.9975, 0.8652], ["O", 0.5344, 0.5456, 0.6155], ["O", 0.5488, 0.7974, 0.8029], ["O", 0.3426, 0.3674, 0.5972], ["O", 0.0479, 0.1568, 0.556], ["Zn", 0.3518, 0.8272, 0.5725], ["O", 0.1979, 0.3175, 0.7188], ["O", 0.1084, 0.3849, 0.9073], ["O", 0.6521, 0.0287, 0.9792], ["O", 0.2832, 0.6483, 0.904], ["Si", 0.5612, 0.9107, 0.6204], ["O", 0.523, 0.6466, 0.8767], ["O", 0.9125, 0.0089, 0.8496], ["O", 0.6989, 0.5741, 0.8243], ["O", 0.322, 0.8872, 0.7678], ["O", 0.1728, 0.9152, 0.562], ["Si", 0.1891, 0.7323, 0.8701], ["Si", 0.6261, 0.7147, 0.8425], ["O", 0.9321, 0.0202, 0.458], ["Si", 0.177, 0.0824, 0.5744], ["O", 0.3939, 0.8917, 0.6351], ["O", 0.2369, 0.1619, 0.8775], ["Si", 0.6669, 0.6368, 0.6], ["Si", 0.1948, 0.4799, 0.7022], ["O", 0.0775, 0.7963, 0.7606], ["O", 0.622, 0.031, 0.6511], ["O", 0.455, 0.1518, 0.4371], ["Zn", 0.8929, 0.4299, 0.5741], ["Zn", 0.9296, 0.0652, 0.5147], ["O", 0.875, 0.3735, 0.8343], ["Si", 0.1622, 0.5702, 0.5591], ["Si", 0.3514, 0.4411, 0.49], ["O", 0.893, 0.8991, 0.5528], ["Si", 0.7124, 0.4117, 0.8354], ["O", 0.1503, 0.554, 0.9781], ["Si", 0.1797, 0.9156, 0.7444], ["Si", 0.0225, 0.8225, 0.5714], ["O", 0.2516, 0.2509, 0.9777], ["Si", 0.0736, 0.2136, 0.7291], ["Zn", 0.6629, 0.5379, 0.5044], ["O", 0.064, 0.6907, 0.5421], ["O", 0.8431, 0.3131, 0.9493], ["O", 0.4391, 0.339, 0.519], ["O", 0.4445, 0.6947, 0.9774], ["O", 0.741, 0.7704, 0.9775], ["O", 0.5136, 0.8444, 0.4397], ["O", 0.391, 0.1024, 0.6854], ["O", 0.0332, 0.7079, 0.8822], ["O", 0.3624, 0.4112, 0.8726], ["Si", 0.6229, 0.1706, 0.7775], ["O", 0.5331, 0.9167, 0.5694], ["O", 0.6306, 0.3202, 0.7997], ["Zn", 0.0062, 0.5478, 0.916], ["O", 0.5731, 0.0316, 0.8613], ["O", 0.9595, 0.6485, 0.4381], ["O", 0.5867, 0.2546, 0.954], ["O", 0.3468, 0.9637, 0.9773], ["O", 0.5665, 0.2275, 0.5815], ["O", 0.654, 0.7772, 0.6285], ["Zn", 0.3881, 0.0324, 0.8703], ["Zn", 0.7, 0.8893, 0.5271], ["O", 0.7408, 0.8515, 0.4691], ["O", 0.1923, 0.0805, 0.6266], ["O", 0.8211, 0.2512, 0.5977], ["O", 0.2451, 0.7449, 0.4378], ["O", 0.8082, 0.5633, 0.6131], ["O", 0.2912, 0.6322, 0.5904], ["O", 0.6699, 0.3646, 0.8829], ["O", 0.0087, 0.5459, 0.7849], ["O", 0.2225, 0.6717, 0.8218], ["O", 0.3182, 0.507, 0.6676], ["Si", 0.3748, 0.5123, 0.6202], ["O", 0.1965, 0.9155, 0.6934], ["Zn", 0.0845, 0.0266, 0.8765], ["Zn", 0.9751, 0.6217, 0.6438], ["Si", 0.4848, 0.9164, 0.7732], ["O", 0.7342, 0.1044, 0.5277], ["O", 0.7303, 0.8264, 0.8633], ["O", 0.0542, 0.8427, 0.9778], ["O", 0.2733, 0.3715, 0.4524], ["Si", 0.4178, 0.2645, 0.5644], ["O", 0.7454, 0.382, 0.5336], ["Si", 0.7161, 0.259, 0.9206], ["O", 0.2339, 0.58, 0.7419], ["O", 0.4819, 0.0807, 0.7863], ["O", 0.4689, 0.531, 0.4664]]}, "definitions": "The barrier for holes is the channel's valence edge less the insulator's, and that for electrons is the insulator's conduction edge less the channel's. By our own rule, the glass's valence edge passes over one filled level for every 20 anions, which in oxides usually puts it 0.2 to 0.7 eV under the highest, and with nitrogen can put it further. Its conduction edge passes over up to as many empty levels that are spread over fewer than ten atoms.", "run_times": ["r²SCAN and HSE06 on the channel's crystal in our DFT code (8 atoms): 9 s on 16 vCPUs (AMD EPYC).", "melt, quench and vibrations of the glass with PET-MAD, 6 runs (119 atoms): 2,493 to 3,565 s each on 4 vCPUs (AMD EPYC).", "r²SCAN relaxation of the glass in our DFT code, 6 runs (119 atoms): 314 to 859 s each on 16 vCPUs (AMD EPYC).", "levels of the glass in our DFT code, once with HSE06 and twice with dielectric-dependent PBE0, 6 runs (119 atoms): 268 to 503 s each on 16 vCPUs (AMD EPYC, Intel Xeon).", "melt and quench of the insulator on the channel with PET-MAD, 10 runs (247 atoms): 660 to 1,842 s each on 16 vCPUs (AMD EPYC, Intel Xeon).", "r²SCAN relaxation of the stack in our DFT code, 10 runs (247 atoms): 121 to 263 s each on 16 vCPUs (AMD EPYC, Intel Xeon)."]}